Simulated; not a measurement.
{"formula": "Ga2SiF6", "space_group": "Fm-3m", "property": "effective masses", "method": {"name": "r²SCAN without spin–orbit coupling or phonons, as the bare bands' conductivity masses, averaged over each edge's carriers at 300 K", "program": "The DFT code and BoltzTraP2 26.3.1", "known_error": "In our tests against HSE06 with spin–orbit coupling, r²SCAN's mean masses were 8% off for the electrons of 12 semiconductors and 13% off for the holes of nine, which were mostly too light."}, "notes": ["The distance to the next band is the least at one k-point, among the states within 0.1 eV of the edge.", "The remaining notes are on the crystal's structure and ground state.", "The gap of a halide in r²SCAN is typically 25 to 35% too narrow, by our tests."], "structure": {"cell": {"a": 8.08}, "sites": [["Ga", "8c", 0.25, 0.25, 0.25], ["Si", "4a", 0, 0, 0], ["F", "24e", 0.2101, 0, 0]], "relaxed_in": "r²SCAN", "starting_structure": "a calculated one from the Alexandria database"}, "values": {"electron_mass_mₑ": 0.62, "electron_density_of_states_mass_mₑ": 1.4, "effective_density_of_conduction_states_at_300_K_per_cm3": 4.3e+19, "conduction_bottom_at": "X", "distance_to_the_next_conduction_band_eV": 0.94, "hole_mass_mₑ": 1.6, "hole_density_of_states_mass_mₑ": 5.6, "effective_density_of_valence_states_at_300_K_per_cm3": 3.4e+20, "valence_top_at": "X", "distance_to_the_next_valence_band_eV": 0.0}, "ground_state": {"method": "r²SCAN", "program": "dft", "energy_above_hull_meV_per_atom": 132, "magnetic_order": "none"}, "run_times": {"this_property": ["r²SCAN single point with band energies, 4 runs (9 atoms, 4×4×4 k-mesh): from 6 s (bands at 22 k-points) to 11 s (bands at 80 k-points) on 4 vCPUs (Intel Xeon), summing to 36 s.", "r²SCAN single point with band energies, 2 runs (9 atoms, 4×4×4 k-mesh, bands at 320 k-points): 5 to 7 s each on 16 vCPUs (Intel Xeon).", "BoltzTraP2, band interpolation and Boltzmann transport (9 atoms, 3 bands, 351 irreducible k-points): 12 s on 4 vCPUs (AMD EPYC).", "Together these used 6.4 vCPU-minutes."]}}